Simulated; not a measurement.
{"title": "Dissociative adsorption, on bare Cu(100): SiMe₃(NMe₂) dissociates at its bond to NMe₂", "sort": "dissociative adsorption", "process": "Steps of this sort occur in an inhibitor's adsorption for area-selective deposition. These molecules and this surface are one of many combinations that were calculated for comparison, and need not be a working process.", "equation": "SiMe₃(NMe₂) → SiMe₃* + NMe₂*", "notation": "A star marks what is bound to the surface. Me is methyl and NMe₂ is dimethylamido.", "surface": "bare Cu(100)", "molecules": ["SiMe₃(NMe₂), (dimethylamino)trimethylsilane (DMATMS)"], "series": [{"series": "on several surfaces: SiMe₃(NMe₂) dissociates at its bond to NMe₂", "what_changes": "the surface", "here": "bare Cu(100)"}], "method": {"slab": "The slab was cut from the bulk crystal, with 4 atomic layers. The lowest 2 are held at the bulk's places. The cell has r²SCAN+rVV10's own lattice constants. For this record DFT relaxed all but the 32 held atoms of the slab's 64 (Cu₆₄), in a periodic cell of 10.07 by 10.07 Å at 90° (1.01 nm²) that is 25 Å high.", "dft": "Plane-wave PAW DFT in our DFT code, with a cutoff of 510 eV (around which the plane waves fade out), a 4×4 mesh of k-points shifted from Γ by 0.5 and 0.5 of a step, Gaussian smearing of 0.2 eV and a dipole correction. Each gas is one molecule in a box, at the same cutoff. Structures were converged on r²SCAN+rVV10's own forces, to 0.03 eV/Å unless a doubt says otherwise, by our optimiser, in which a learned potential only chooses the next point. Each energy is then a single point with a search for lower electronic states, magnetic ones included. The values in rev-vdW-DF2 and RPBE are such single points on r²SCAN+rVV10's structures, and not those methods' own minima or saddles. RPBE has no dispersion term, so can put a state that dispersion binds, as it does a large adsorbed molecule, far too high.", "search": "Paths were searched with the potential PET-MAD (PET-MAD-S 1.6, learned from r²SCAN without spin), with D3(BJ) added. From 4 choices of reacting atoms it relaxed 196 poses with the bonds half made, tried to climb from 35 of them to saddles, and drove the bonds from 20 other starts, and found 25 paths, repeats included. The choices were of these sorts: over one Cu atom; with the molecule's Si brought to a Cu atom bonded to eight Cu, and its N to a Cu atom bonded to eight Cu; with only the ligand brought to a Cu atom bonded to eight Cu. A second learned potential made 152 further searches for saddles and relaxed 200 poses of the adsorbed gas. The path that is given began as the second potential's proposal. 8 of the lowest paths were then tried in DFT. The record gives one that runs downhill from the gas if there is one, and otherwise the lowest, preferring those without side reactions. Each saddle has a negative curvature in DFT, and was followed down on both sides. A lower path, or another reaction altogether, may exist. Any barrier between the gas and the path's start wasn't searched for in DFT.", "zero_point_terms": "They are harmonic, from the vibrations of 9 atoms at and around the reacting bonds, with all the others held. Each is for r²SCAN+rVV10's own states, and needn't suit a method whose value is between others. None is given for a value whose free molecule isn't wholly among those atoms.", "warnings": "The optimiser's points go through the program's interface for dynamics, which can warn of a trajectory's energy whenever the search jumps to an unrelated structure. A real change of electronic state at a given structure shows against its single point, and is then listed as a doubt."}, "known_errors": ["This sort of step missed our check against measurements. Against 10 barriers from the gas to the dissociation of H₂, CH₄ and NH₃ on elemental metals, derived from experiments, r²SCAN+rVV10 was off by 0.34 eV on average (55% of their mean size), and too low in 9. Of 24 differences over 0.3 eV between those cases, r²SCAN+rVV10 had the right sign in 24, and was off by 0.26 eV (35%) on average. Most of the references are for a rigid face, where ours relaxes. That of H₂ on Ru is on the way in from the gas, where ours is a later saddle. No precursor was checked.", "In 97 random steps of this kind, searched with one potential, a second search with twice the tries found a path more than 0.1 eV lower, or one with no barrier, in 16, where barriers averaged 0.9 eV. Three slower ones hadn't ended, and neither search can find a mechanism that wasn't among its routes.", "On our structures, mostly of non-metals, VASP's single points repeated 133 of r²SCAN+rVV10's barriers to 0.008 eV on average (1% of their mean size), and 159 reaction energies to 0.012 eV (1%). A finer k-mesh moved such values by under 0.01 eV on average (under 1%), and by 0.17 eV at most.", "Energies are electronic ones, extrapolated to no smearing, with no zero-point, thermal or entropy terms and no spin–orbit coupling. They hold for this slab and coverage, and the slab's size wasn't varied for this case."], "doubts": ["Some of these results are doubtful; see the notes after them."], "reacting_bonds": {"site_and_mechanism": "with the molecule's Si brought to a Cu atom bonded to eight Cu, and its N to a Cu atom bonded to eight Cu", "bonds_to_break": ["Si65–N79"], "pairs_that_the_search_drew_together": ["Si65–Cu64", "N79–Cu52"]}, "outcome": "One saddle was found on the path.", "values": [{"quantity": "barrier", "definition": "The energy of the saddle less that of the path's start.", "eV": {"r²SCAN+rVV10": 1.7, "rev-vdW-DF2": 1.74, "RPBE": 2.05}, "agreement": "The slab's 2 methods with dispersion span 0.04 eV, or 2% of r²SCAN+rVV10's value.", "zero_point_term_to_add_eV": {"r²SCAN+rVV10": -0.05}}, {"quantity": "saddle's energy from the gas", "definition": "The energy of the saddle less that of the reactants apart. It's negative where the saddle lies below the gas's level.", "eV": {"r²SCAN+rVV10": 0.62, "rev-vdW-DF2": 0.98, "RPBE": 2.72}, "agreement": "The slab's 2 methods with dispersion agree on the sign, and span 0.36 eV, or 58% of r²SCAN+rVV10's value. RPBE, without dispersion, has the same sign as r²SCAN+rVV10."}, {"quantity": "reverse barrier", "definition": "The energy of the saddle less that of the path's end.", "eV": {"r²SCAN+rVV10": 1.44, "rev-vdW-DF2": 1.33, "RPBE": 1.37}, "agreement": "The slab's 2 methods with dispersion span 0.11 eV, or 8% of r²SCAN+rVV10's value.", "zero_point_term_to_add_eV": {"r²SCAN+rVV10": -0.02}}, {"quantity": "largest rise", "definition": "Each method's own largest rise from one state to a later one, between the reactants and the products, among the states that it calculated. In r²SCAN+rVV10 it's from the path's start to the saddle.", "eV": {"r²SCAN+rVV10": 1.7, "rev-vdW-DF2": 1.74, "RPBE": 2.72}, "agreement": "The slab's 2 methods with dispersion span 0.04 eV, or 2% of r²SCAN+rVV10's value.", "zero_point_term_to_add_eV": {"r²SCAN+rVV10": -0.05}}, {"quantity": "adsorption energy", "definition": "The energy of the path's start less that of the reactants apart. It's negative where the gas binds, before it reacts. Only places near the reacting sites were searched.", "eV": {"r²SCAN+rVV10": -1.08, "rev-vdW-DF2": -0.76, "RPBE": 0.67}, "agreement": "The slab's 2 methods with dispersion agree on the sign, and span 0.32 eV, or 30% of r²SCAN+rVV10's value. RPBE, without dispersion, has the opposite sign to r²SCAN+rVV10."}, {"quantity": "reaction energy", "definition": "The energy of the path's end less that of the reactants apart. It's negative where the step releases energy. The product is the minimum in which this path ends, and may not be the lowest.", "eV": {"r²SCAN+rVV10": -0.82, "rev-vdW-DF2": -0.35, "RPBE": 1.35}, "agreement": "The slab's 2 methods with dispersion agree on the sign, and span 0.47 eV, or 57% of r²SCAN+rVV10's value. RPBE, without dispersion, has the opposite sign to r²SCAN+rVV10."}], "notes": ["A separate search over sites and conformers found no product of this equation alone that lies more than 0.05 eV below this path's.", "No rate is given, since the barrier or the vibrations that were calculated don't support one."], "states": {"about": "All of these are r²SCAN+rVV10's, unless a key names another method. An atom's number is its place in the cell, and a bonded neighbour is any atom within about 1.3 times the sum of the covalent radii, which at a saddle can be a mere contact. Energies count from the surface before the step, with any arriving gas far away. An imaginary wavenumber is from DFT's curvature along a direction that the optimiser's model gave, so its size is a lower limit. Where a molecule has no bound empty level, its LUMO is a state of its box. A d band's centre is taken from 10 eV below the Fermi level to 5 eV above. The dipole is the whole cell's, and is positive where its positive end is on top.", "in_order": [{"state": "the surface before the step", "is": "a minimum", "bonded_neighbours_Å": {"Cu52": "8 Cu at 2.49 to 2.52", "Cu64": "8 Cu at 2.49 to 2.52"}, "bader_charges_e": {"Cu52": -0.02, "Cu64": -0.02}, "work_function_eV": 4.66, "d_band_centres_from_the_fermi_level_eV": {"Cu52": -2.52, "Cu64": -2.52}, "dipole_e_Å": 0.01}, {"state": "the arriving gas", "is": "a molecule of SiC₅H₁₅N", "lengths_Å": {"Si65–N79": 1.73}, "bonded_neighbours_Å": {"Si65": "N79 1.73, C70 1.87, C66 1.87, C74 1.88", "N79": "C80 1.45, C78 1.45, Si65 1.73"}, "bader_charges_e": {"Si65": 3.02, "N79": -1.51}, "homo_lumo_gap_eV": {"r²SCAN+rVV10": 4.76}}, {"state": "the path's start", "is": "a minimum", "energy_eV": -1.08, "lengths_Å": {"Si65–N79": 1.8, "Si65–Cu64": 3.45, "N79–Cu52": 3.43}, "bonded_neighbours_Å": {"Cu52": "8 Cu at 2.46 to 2.59", "Cu64": "N79 2.26, 8 Cu at 2.54 to 2.64", "Si65": "N79 1.80, C66 1.86, C70 1.86, C74 1.88", "N79": "C80 1.48, C78 1.48, Si65 1.80, Cu64 2.26"}, "bader_charges_e": {"Cu52": 0.0, "Cu64": 0.16, "Si65": 2.99, "N79": -1.42, "sum over the atoms from the gas": -0.02}, "work_function_eV": 3.43, "dipole_e_Å": 0.69, "other_bonds_since_the_reactants": "Cu64–N79 formed"}, {"state": "the saddle", "is": "a saddle", "energy_eV": 0.62, "lengths_Å": {"Si65–N79": 2.33, "Si65–Cu64": 2.47, "N79–Cu52": 2.2}, "imaginary_wavenumber_per_cm": 194, "bonded_neighbours_Å": {"Cu52": "N79 2.20, 8 Cu at 2.50 to 2.58", "Cu64": "N79 2.12, Si65 2.47, 8 Cu at 2.47 to 2.70", "Si65": "C70 1.89, C74 1.89, C66 1.92, N79 2.33, Cu64 2.47", "N79": "C78 1.47, C80 1.47, Cu64 2.12, Cu52 2.20, Si65 2.33"}, "bader_charges_e": {"Cu52": 0.15, "Cu64": 0.05, "Si65": 2.46, "N79": -1.16, "sum over the atoms from the gas": -0.2}, "work_function_eV": 3.64, "dipole_e_Å": 0.57}, {"state": "the path's end", "is": "a minimum", "energy_eV": -0.82, "lengths_Å": {"Si65–N79": 4.71, "Si65–Cu64": 3.96, "N79–Cu52": 1.99}, "bonded_neighbours_Å": {"Cu52": "N79 1.99, 8 Cu at 2.52 to 2.60", "Cu64": "N79 2.00, 8 Cu at 2.54 to 2.60", "Si65": "C66 1.90, C74 1.90, C70 1.90, Cu60 2.45, Cu59 2.56", "N79": "C78 1.46, C80 1.46, Cu52 1.99, Cu64 2.00"}, "bader_charges_e": {"Cu52": 0.21, "Cu64": 0.22, "Si65": 2.11, "N79": -1.1, "sum over the atoms from the gas": -0.51}, "work_function_eV": 3.91, "dipole_e_Å": 0.41, "other_bonds_since_the_reactants": "Cu59–Si65, Cu60–Si65 and Cu64–N79 formed"}]}, "structures": {"about": "Positions in Å of the reacting groups and the atoms that hold them, with the vacuum along +z. The slab is periodic in its plane, so two bonded atoms may be printed a cell apart. The minima and saddles are r²SCAN+rVV10's.", "the path's start": "Cu52 5.07 2.52 11.29; Cu59 0.00 -0.01 11.28; Cu60 -0.03 2.52 11.30; Cu64 2.50 2.50 11.57; Si65 1.61 1.72 14.80; C66 -0.16 2.09 14.36; H67 -0.47 1.60 13.42; H68 -0.81 1.69 15.14; H69 -0.37 3.16 14.27; C70 2.03 -0.08 14.60; H71 2.93 -0.36 15.15; H72 2.18 -0.37 13.55; H73 1.21 -0.70 14.97; C74 1.84 2.19 16.60; H75 2.88 2.13 16.94; H76 1.26 1.49 17.22; H77 1.47 3.19 16.83; C78 2.58 4.14 14.11; N79 2.74 2.70 13.80; C80 4.13 2.33 14.10; H81 1.55 4.46 13.91; H82 3.25 4.73 13.48; H83 2.83 4.36 15.16; H84 4.31 1.28 13.84; H85 4.38 2.49 15.16; H86 4.82 2.96 13.51", "the saddle": "Cu52 5.01 2.51 11.38; Cu59 -0.01 -0.03 11.29; Cu60 0.06 2.51 11.36; Cu64 2.52 2.52 11.64; Si65 1.69 2.26 13.95; C66 -0.17 2.74 13.96; H67 -0.82 2.31 13.18; H68 -0.55 2.32 14.90; H69 -0.31 3.82 13.97; C70 1.69 0.41 14.31; H71 1.73 0.25 15.39; H72 2.48 -0.18 13.85; H73 0.74 -0.01 13.94; C74 2.09 3.16 15.56; H75 3.02 2.89 16.04; H76 1.28 2.89 16.24; H77 2.06 4.25 15.45; C78 4.31 3.89 13.80; N79 3.89 2.59 13.26; C80 4.61 1.53 13.99; H81 3.62 4.68 13.50; H82 5.32 4.15 13.43; H83 4.38 3.89 14.90; H84 4.44 0.56 13.52; H85 4.30 1.47 15.04; H86 5.68 1.73 13.97", "the path's end": "Cu52 5.07 2.49 11.45; Cu59 -0.04 0.06 11.38; Cu60 -0.02 2.49 11.37; Cu64 2.51 2.54 11.47; Si65 -0.73 1.40 13.45; C66 -2.50 1.42 14.13; H67 -3.07 0.52 13.87; H68 -2.43 1.47 15.23; H69 -3.08 2.29 13.80; C70 0.04 -0.14 14.26; H71 -0.04 0.00 15.35; H72 1.09 -0.29 14.02; H73 -0.50 -1.06 14.01; C74 0.12 2.87 14.30; H75 1.16 2.98 13.99; H76 0.09 2.70 15.38; H77 -0.39 3.81 14.08; C78 3.94 3.72 13.84; N79 3.82 2.54 12.98; C80 3.77 1.38 13.87; H81 3.95 4.65 13.24; H82 4.88 3.70 14.42; H83 3.11 3.80 14.55; H84 3.69 0.45 13.29; H85 2.91 1.43 14.55; H86 4.68 1.31 14.49"}, "notes_on_the_results": {"doubts": ["Another proposed path, which might be lower, came to nothing in DFT. It reacted in another way first."]}, "run_times": ["search for the step's paths with the learned potential PET-MAD and D3(BJ) (86 atoms): 2,264 s on 16 vCPUs (Intel Xeon).", "first guesses at the step's saddles with the learned potential PET-MAD and D3(BJ) (86 atoms): 232 s on 16 vCPUs (Intel Xeon).", "searches for saddles and their ends with a learned potential, and not DFT, 3 runs (86 atoms): 20 to 168 s each on one shared H100.", "turning groups about their bonds, with no energies: 3 s on 4 vCPUs (AMD EPYC).", "relaxations with a learned potential, and not DFT, 2 runs (86 atoms): 18 to 51 s each on one shared H100.", "checks of the proposed structures with the learned potential PET-MAD and D3(BJ), 2 runs (86 atoms): 17 to 89 s each on 8 vCPUs (AMD EPYC).", "r²SCAN+rVV10 relaxation in our DFT code, with the learned potential PET-MAD choosing the steps, 8 runs (64 to 86 atoms): 91 to 1,143 s each on 16 vCPUs (AMD EPYC, Intel Xeon).", "r²SCAN+rVV10 single point in our DFT code, with a search for lower electronic states, 11 runs (64 to 86 atoms): 460 to 2,081 s each on 16 vCPUs (AMD EPYC, AMD EPYC 9755, Intel Xeon).", "r²SCAN+rVV10 relaxation of a molecule in our DFT code, with the learned potential PET-MAD choosing the steps (22 atoms): 36 s on 8 vCPUs (AMD EPYC).", "r²SCAN+rVV10 single point of a molecule in our DFT code, with a search for lower electronic states (22 atoms): 35 s on 8 vCPUs (AMD EPYC).", "r²SCAN+rVV10 search for saddles and their ends in our DFT code, with the learned potential PET-MAD choosing the steps (86 atoms): 15,912 s on 16 vCPUs (Intel Xeon).", "search for the lowest product with the learned potential PET-MAD and D3(BJ) (86 atoms): 316 s on 16 vCPUs (Intel Xeon).", "rev-vdW-DF2 single point of a molecule in our DFT code, with a search for lower electronic states (22 atoms): 20 s on 8 vCPUs (AMD EPYC).", "RPBE single point of a molecule in our DFT code, with a search for lower electronic states (22 atoms): 12 s on 8 vCPUs (AMD EPYC).", "rev-vdW-DF2 single point in our DFT code, with a search for lower electronic states (64 atoms): 523 s on 16 vCPUs (AMD EPYC).", "RPBE single point in our DFT code, with a search for lower electronic states (64 atoms): 462 s on 16 vCPUs (Intel Xeon 6975P-C).", "rev-vdW-DF2 single points on 3 structures in our DFT code, with a search for lower electronic states (86 atoms): 1,981 s on 16 vCPUs (Intel Xeon).", "RPBE single points on 3 structures in our DFT code, with a search for lower electronic states (86 atoms): 872 s on 16 vCPUs (AMD EPYC).", "r²SCAN+rVV10 force constants by finite differences in our DFT code, 4 runs (64 to 86 atoms): 593 to 5,935 s each on 16 vCPUs (AMD EPYC 9755, Intel Xeon).", "r²SCAN+rVV10 force constants by finite differences in our DFT code (22 atoms): 260 s on 8 vCPUs (AMD EPYC)."]}